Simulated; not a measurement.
{"formula": "K2AlF5·H2O", "space_group": "Cmcm", "property": "large polarons", "method": {"name": "r²SCAN, by Fröhlich's model and Feynman's solution of it, from the band masses, the Born charges and the vibrations at Γ", "program": "dft", "known_error": "In our tests on six simple semiconductors and halides, the electrons' coupling lay within 20% of the value that follows from measurements in five (listed by Devreese, arXiv:cond-mat/0004497) and was half of it in CuCl (whose measured phonon we took from memory), and holes, edges of d or f bands and compounds of Pb, Bi or Po weren't tested."}, "notes": ["Masses are in electron masses, at the polar phonons' energy from each band edge, and α is the Fröhlich coupling. The model leaves out short-range forces, which can trap a carrier whatever its α.", "The remaining notes are on the crystal's structure and ground state.", "The gap in r²SCAN is typically 20 to 30% too narrow, by our tests."], "caution": "Some of these results are doubtful; see the notes after them.", "values": {"electron_frohlich_coupling": 4.67, "electron_polaron_binding_meV": 223, "electron_polaron_mass_m_e": 1.8, "hole_frohlich_coupling": 18.9, "hole_polaron_binding_meV": null, "hole_polaron_mass_m_e": null, "mean_longitudinal_polar_phonon_meV": 44}, "structure": {"cell": {"a": 9.045, "b": 7.992, "c": 7.489}, "sites": [["K", "8g", 0.2161, 0.2809, 0.25], ["Al", "4a", 0, 0, 0], ["O", "4c", 0, 0.5315, 0.25], ["H", "8f", 0, 0.3938, 0.6474], ["F", "4c", 0, 0.0016, 0.25], ["F", "8e", 0.1967, 0, 0], ["F", "8f", 0, 0.2238, 0.5]], "relaxed_in": "r²SCAN", "starting_structure": "a measured one from the Crystallography Open Database"}, "ground_state": {"method": "r²SCAN", "program": "dft", "energy_above_hull_meV_per_atom": 0, "magnetic_order": "none"}, "notes_on_the_results": {"notes": ["ε∞ is 1.96 and ε₀ is 5.92, and 1/ε∞ − 1/ε₀, as a mean over directions, is 0.341. The longitudinal polar modes that screen most lie between 21 and 93 meV. One mean stands for them only roughly.", "Electrons, at Γ: the conductivity mass is 0.55, and α uses ⟨√m⟩² = 0.55. Summed over the polar modes, α is 4.67, and with a mean phonon of 44 meV the length √(ħ/2mω) is 12.5 Å. The polaron is bound by 223 meV, and its mass is 1.8.", "Holes, at Γ: the conductivity mass is 8.8, and α uses ⟨√m⟩² = 9.1. Summed over the polar modes, α is 18.93, and with a mean phonon of 45 meV the length √(ħ/2mω) is 3.1 Å. The polaron is bound by 1830 meV, and its mass is 24000. The polaron's binding and mass count as no value, since so strongly coupled a carrier may well trap itself and hop, which a large polaron's model doesn't describe.", "The lowest vibration at Γ, at 25 cm⁻¹, is too near zero to tell whether the crystal would distort."]}, "run_times": {"this_property": ["r²SCAN DFPT Γ-point phonons, permittivity and Born charges with their ground state (22 atoms, 36 k-points, further k-points of its own for the field's response): 30 s on 16 vCPUs (AMD EPYC).", "r²SCAN single point with band energies (22 atoms, 36 k-points, bands at 56 k-points): 9 s on 16 vCPUs (AMD EPYC).", "Together these used 10 vCPU-minutes."]}}